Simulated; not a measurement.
{"step": "NH2* + O* → NH* + OH*", "face": "Cu(111)", "about": "Part of a network of reactions for the thermal atomic layer deposition of Cu on itself. The slab was cut from the crystal at rev-vdW-DF2's lattice (a = 3.608 Å), and is 6.2 Å thick, with its lowest 50% of atoms held. In rev-vdW-DF2's tests of this slab with Cl, CO and an adatom, a finer k-mesh than the energies' moved an energy of adsorption by up to 0.02 eV (1.4%), a wider cell (where the site was the same) by 0.03 eV (2.2%), and more held layers by 0.04 eV (3.0%), where the percentages are of those energies' mean size.", "method": "Plane-wave PAW DFT in our DFT code. rev-vdW-DF2 made the structures and vibrations, from starts that learned potentials proposed, and r²SCAN+rVV10, optB88-vdW and RPBE are single points on those structures. optB88-vdW is close kin to rev-vdW-DF2, so their agreement shows little, and RPBE has no dispersion, so it binds large fragments too weakly. A star marks what is adsorbed. Each fragment is alone in its cell on a clean face, where a film that grows is crowded and rough. Energies are electronic, with no zero-point energy unless they say so. The slab is Cu64, with its lowest 32 atoms held, in a cell of 0.90 nm² by 22.5 Å, with a dipole correction. Its k-mesh is 2×2 shifted for structures and 4×4 shifted for energies, which are extrapolated from a Gaussian smearing of 0.2 eV. Each energy had a search for lower electronic states. rev-vdW-DF2's also tested for a magnet, and the other methods have spin only where it found one. Wavenumbers are with the slab held still, so by the reduced mass the stretch of a bond to one of its atoms is too low, by up to about half where that atom is much the lighter. Reactants and products are each at their lowest found, and apart, from runs that aren't among those timed here. Atoms count as bonded within 1.22 times the sum of their covalent radii plus 0.1 Å, and hollows of different stacking aren't told apart.", "search": "The learned potential PET-MAD began 18 scans and 40 guesses with the bonds half made, and refined the lowest, which it also tried at 24 other places. Another learned potential climbed from 32 copies of the lowest tops. DFT tried 2 of the lowest paths, and a lower one may exist. Moves between sites and conformers are taken to be faster than the step. One calculator jumped between all these structures, which is the likely cause of any warning on its trajectory's energy.", "known_errors": ["Against 15 barriers of small molecules on Ru, Rh, Ir and NiAl, derived from measurements (three are those of functionals that match molecular beams, one of them RPBE), the mean absolute error was 0.41 eV (46% of the mean size) in rev-vdW-DF2, 0.50 (55%) in r²SCAN+rVV10, 0.35 (39%) in optB88-vdW and 0.16 (18%) in RPBE. On average rev-vdW-DF2 put the 7 from the gas 0.56 eV (77%) too low, the 5 splittings on the surface 0.29 eV (31%) too low and the 3 recombinations 0.28 eV (22%) too high. In rev-vdW-DF2, 29 differences between them of over 0.2 eV (0.87 on average) were 58% off, and 86% had the right sign. So rev-vdW-DF2 missed our pass mark (0.2 eV and 25%, with differences under 50% off and 85% right in sign). RPBE met it. Trends between faces are barely tested. No measured case had a halogen, a precursor or a large ligand, or was on Mo or a silicide.", "A random 162 steps were searched again on PET-MAD alone, about three times as hard and from another seed. In rev-vdW-DF2 its top was over 0.1 eV lower (about 14% of a typical barrier) in 24, and that much higher in 11. Only 10 of the lower ones were converged saddles that lead to the products, and those were at most 0.5 eV lower.", "As a test of the program alone, VASP made r²SCAN+rVV10 single points on the same structures for 1099 steps of smaller fragments without spin. Its barriers differed from our DFT code's by a mean 0.004 eV (0.6% of their mean size), and by at most 0.03."], "outcome": "The top is a saddle that was converged on DFT's forces, with a negative curvature along its mode. DFT relaxations from its two sides gave the structures before and after it. Those could stop at 0.05 eV/Å, so either may be a shelf and no true minimum.", "top_above_the_reactants_eV": {"rev-vdW-DF2": 0.73, "r²SCAN+rVV10": 0.75, "optB88-vdW": 0.78, "RPBE": 0.82, "range": "0.09 eV, 12% of their mean size (0.05 eV without RPBE)"}, "reaction_energy_eV": {"rev-vdW-DF2": -0.15, "r²SCAN+rVV10": -0.21, "optB88-vdW": -0.13, "RPBE": -0.05, "range": "0.16 eV, 119% of their mean size (0.08 eV without RPBE)", "signs": "agree"}, "rates": {"about": "By transition-state theory, at kT/h over the highest in free energy of the top and the two sides, with no tunnelling, diffusion or count of equivalent paths. Where two fragments meet, a constant is per site, and is to be multiplied by both coverages. The adsorbate's atoms vibrate harmonically on a rigid slab, with imaginary modes and those under 50 cm⁻¹ raised to that, which understates the entropy of what is loosely bound.", "°C": [200, 300, 400], "forward": {"rev-vdW-DF2_zero_point_change_to_the_top_eV": -0.16, "rev-vdW-DF2_prefactor_over_the_top_at_300_°C_per_s": "6.4e+12", "log10_rate_constant_per_s": {"rev-vdW-DF2": [6.7, 7.8, 8.5], "r²SCAN+rVV10": [6.4, 7.6, 8.4], "optB88-vdW": [6.1, 7.3, 8.2], "RPBE": [5.8, 7.0, 7.9], "range": [0.9, 0.8, 0.6], "range_without_RPBE": [0.6, 0.5, 0.3]}}, "backward": {"rev-vdW-DF2_zero_point_change_to_the_top_eV": -0.12, "rev-vdW-DF2_prefactor_over_the_top_at_300_°C_per_s": "6.1e+12", "log10_rate_constant_per_s": {"rev-vdW-DF2": [4.6, 6.0, 7.0], "r²SCAN+rVV10": [3.7, 5.3, 6.4], "optB88-vdW": [4.3, 5.8, 6.8], "RPBE": [4.8, 6.2, 7.2], "range": [1.1, 0.9, 0.8], "range_without_RPBE": [0.9, 0.7, 0.6]}}}, "in_rev-vdW-DF2": {"apart": {"NH2*": "N to 2 Cu", "O*": "O to 3 Cu", "NH*": "N to 3 Cu", "OH*": "O to 3 Cu"}, "along_the_path": {"before": {"eV_against_the_top_on_the_structures_mesh": -0.81, "parting_N1–H3_Å": 1.03, "forming_H3–O4_Å": 2.52, "bonded": "N to 2 Cu; O to 3 Cu"}, "top": {"eV_against_the_top_on_the_structures_mesh": 0.0, "parting_N1–H3_Å": 1.33, "forming_H3–O4_Å": 1.22, "bonded": "N to 3 Cu; O to 3 Cu"}, "after": {"eV_against_the_top_on_the_structures_mesh": -0.79, "parting_N1–H3_Å": 4.04, "forming_H3–O4_Å": 0.97, "bonded": "N to 3 Cu; O to 3 Cu"}}, "at_the_top": {"bonds_to_the_slab_Å": {"N1–Cu(s)": [1.94, 2.02, 2.07], "O4–Cu(s)": [1.92, 1.96, 2.16]}, "own_bonds_Å": {"N1–H2": 1.03, "N1–H3": 1.33, "H3–O4": 1.22}, "bader_charge_e": -1.34, "bader_charges_e": {"N1": -1.18, "H2": 0.36, "H3": 0.53, "O4": -1.05}, "work_function_eV": {"clean": 5.02, "with_it": 4.97}, "d_band_centre_of_the_bonded_atoms_when_clean_eV": -2.44, "largest_move_of_a_slab_atom_Å": 0.2, "wavenumbers_cm-1": "1410i 172 312 318 408 452 550 668 718 1145 1460 3350", "structure_Å": "N1 0.00 0.00 1.35; H2 -0.49 0.16 2.24; H3 1.31 -0.07 1.59; O4 2.50 -0.07 1.30; Cu(s) 1.18 1.04 0.00; Cu(s) -0.15 -1.48 0.11; Cu(s) -1.34 0.85 0.09; Cu(s) 2.51 -1.49 0.02; Cu(s) 3.76 0.87 0.14"}}, "run_times": ["a search for a fragment's poses with the learned potential PET-MAD (67 atoms): 65 s on 16 vCPUs (Intel Xeon).", "a search for a step's saddles with the learned potential PET-MAD (68 atoms): 328 s on 16 vCPUs (AMD EPYC).", "rev-vdW-DF2 search for a saddle and its ends in our DFT code, with the learned potential PET-MAD choosing the steps (68 atoms): 1,679 s on 16 vCPUs (Intel Xeon).", "rev-vdW-DF2 relaxation of a slab in our DFT code (64 atoms): 33 s on 16 vCPUs (AMD EPYC).", "rev-vdW-DF2 single point on a slab in our DFT code, with a search for lower electronic states, 3 runs (64 to 68 atoms): 61 to 498 s each on 16 vCPUs (AMD EPYC, Intel Xeon).", "r²SCAN+rVV10 single point on a slab in our DFT code, with a search for lower electronic states, 2 runs (64 to 68 atoms): 141 to 156 s each on 16 vCPUs (AMD EPYC).", "optB88-vdW single point on a slab in our DFT code, with a search for lower electronic states, 2 runs (64 to 68 atoms): 51 to 52 s each on 16 vCPUs (AMD EPYC).", "RPBE single point on a slab in our DFT code, with a search for lower electronic states, 2 runs (64 to 68 atoms): 42 to 66 s each on 16 vCPUs (AMD EPYC, Intel Xeon).", "searches for saddles and their ends with a learned potential, and not DFT (68 atoms): 14 s on one shared H100.", "rev-vdW-DF2 force constants of an adsorbate by finite differences in our DFT code (68 atoms): 261 s on 16 vCPUs (AMD EPYC)."]}